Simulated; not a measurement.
{"formula": "K2Ta4O11", "space_group": "R-3c", "property": "band gap under pressure", "method": {"name": "r²SCAN, from cells of slightly less and more volume with the shape and atoms relaxed, at 0 K", "program": "dft", "known_error": "In our tests of r²SCAN on nine mostly stiff crystals without moments, the gap's dE/d ln V was on average 1.0 eV from the measured one and its dE/dP 7 meV per GPa, though a soft crystal's error per GPa can be many times that."}, "notes": ["The slopes leave out spin–orbit coupling, which can change them.", "The remaining notes are on the crystal's structure and ground state.", "In a wide-gap oxide of Ti, V, Nb, Ta, Mo or W, the gap in r²SCAN is typically 0 to 15% below the measured edge of absorption, by our tests.", "With spin–orbit coupling a gap in r²SCAN is usually too narrow, so it needn't be nearer the real one than the gap without."], "caution": "The crystal's structure or ground state is in some doubt; see the notes after the results.", "values": {"gap_slope_with_pressure_meV_per_GPa": 18.6, "gap_slope_with_log_volume_eV": -3.5, "least_direct_gap_slope_with_log_volume_eV": -3.58, "hydrostatic_bulk_modulus_GPa": 189}, "structure": {"cell": {"a": 6.284, "c": 36.95}, "sites": [["K", "12c", 0, 0, 0.174], ["Ta", "6b", 0, 0, 0], ["Ta", "18e", 0.3653, 0, 0.25], ["O", "12c", 0, 0, 0.0936], ["O", "18e", 0.7551, 0, 0.25], ["O", "36f", 0.0387, 0.2717, 0.5316]], "relaxed_in": "r²SCAN", "starting_structure": "a calculated one from the Materials Project"}, "ground_state": {"method": "r²SCAN", "program": "dft", "energy_above_hull_meV_per_atom": 0, "band_gap_eV": 3.87, "band_gap_with_spin_orbit_eV": 3.74, "magnetic_order": "none"}, "notes_on_the_results": {"notes": ["With 2% less and more volume (steps of 0.02 in ln V), and the shape and atoms relaxed, the pressure changes by +3.93 and −3.62 GPa, which is a bulk modulus of 189 GPa. Each 1% of volume changes a by 0.34% and c by 0.33%.", "The r²SCAN gap changes by +69 meV when squeezed and by −71 meV when stretched, so dE/d ln V is −3.50 eV and dE/dP is 18.6 meV per GPa.", "The least direct gap changes by +70 meV when squeezed and by −73 meV when stretched, so its dE/d ln V is −3.58 eV and its dE/dP is 19.0 meV per GPa.", "The remaining notes are on the crystal's structure and ground state.", "The ground state's band edges weren't searched for again with spin–orbit coupling, so its gap with that may be too wide."]}, "run_times": {"this_property": ["r²SCAN relaxation in a fixed cell, 7 runs (34 atoms, 100 k-points): from 7 s (2 steps) to 25 s (6 steps) on 16 vCPUs (AMD EPYC), summing to 1.9 min.", "r²SCAN single point with band energies, 3 runs (34 atoms, bands at 26 k-points): from 9 s (32 k-points) to 11 s (25 k-points) on 16 vCPUs (AMD EPYC), summing to 30 s.", "Together these used 38 vCPU-minutes."]}}